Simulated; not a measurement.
{"material": "amorphous SiO₂/largely crystalline HfO₂ with an oxide layer of 75% Ba and 25% Sc", "family": "dipole layers between amorphous silica and largely crystalline hafnia", "design": {"dopant": "Ba", "codopant": "Sc", "share": 25}, "added_cations_1e14_per_cm2": {"Ba": 5.44, "Sc": 1.81}, "method": "Learned potentials made this structure. NEP89 quenched the two films, and PET-MAD relaxed them, and then, with every mass set to 25 u, melted the middle of the stack at 5000 K, held it at 3200 K for 4.5 ps, cooled it to 1400 K in 9 ps and then to 100 K, and relaxed it. r²SCAN at 500 eV (PAW, Γ point, dipole correction) then relaxed it for up to 12 steps, towards 0.12 eV/Å. Atoms tagged 0 stayed where the potentials put them, and those tagged 2 moved as one body. The undoped stacks' and crystalline oxides' values were calculated beforehand in the DFT code, with the same PAW files. A threshold shift is the vacuum step of a blank, which is the same stack with a layer of HfO₂, less this stack's.", "check_against_measurements": "This method missed its check: for six elements, differences between mean shifts were 0.32 V off, where 0.25 was allowed and predicting no change gives 0.44. That supports a large change's direction, and not its size. The other quantities are unchecked. No measured shift was compared for Ba. Measured with Sc alone, in other stacks: −0.05 V for a whole film of its oxide, with fixed charge taken out (Adachi et al., ECS Transactions 11(4), 157, 2007).", "limits": "There is no silicon channel, gate metal or fixed charge, and the layer was put at the interface by hand. The potentials have no explicit long-range electrostatics. PET-MAD's energies favour large dipoles more than r²SCAN's do, so it probably exaggerates differences between layers. The slab's free faces can set its gap. The melt's height is fixed by an assumed volume for each oxide, which the added thickness mostly repeats.", "note": "This is one small glass. Its step scatters from glass to glass by 0.6 to 1.2 V, depending on the layer, so only the mean of many is a prediction. A state's shares are as the DFT code divides it among the atoms, and another division would give other shares.", "zero_of_the_shifts": "The blank only adds HfO₂ to HfO₂, which should shift nothing, yet its vacuum step lies 0.26 ± 0.05 V from that of the stack with no layer, for an unknown cause. So the zero of these shifts is unsure by about that much, and those from the blank were mostly more negative than the measured ones.", "threshold_shift_of_all_cells_V": {"mean": -1.13, "standard_error": 0.088, "cells": 126, "mean_from_the_stack_with_no_layer": -0.873}, "r2SCAN": {"vacuum_step_hafnia_less_silica_eV": 0.797, "slab_gap_eV": 3.43, "highest_filled_state_shares": {"Si": 0.0, "O": 0.96, "Hf": 0.04, "Ba": 0.0, "Sc": 0.0}, "lowest_empty_state_shares": {"Si": 0.19, "O": 0.71, "Hf": 0.03, "Ba": 0.05, "Sc": 0.01}, "threshold_shift_V": -2.649, "largest_force_left_eV_per_angstrom": 0.597, "dopants": {"Ba": {"effective_coordination_number": 6.3, "oxygen_bond_angstrom": 2.775, "share_of_its_oxygens_on_Si": 0.49, "share_of_its_oxygens_on_Hf": 0.6}, "Sc": {"effective_coordination_number": 5.24, "oxygen_bond_angstrom": 2.055, "share_of_its_oxygens_on_Si": 0.5, "share_of_its_oxygens_on_Hf": 0.5}}, "Si_O_Si_bridges": 43, "oxygens_on_one_Si": 10, "O_O_bonds": 0}, "structure_from_the_learned_potentials": {"cell_angstrom": [10.5, 10.5, 29.0], "elements": "Si Si Si O O O O O Si O O O O O O O O O Si O Si O O O Si O O O O O Si O Si O O Si Si O Si Si Si O O O Si O O O Si O O Si O Si Si O O O O O O O O Si O O O Si Si O Si Si Hf O O Hf Hf O Hf O O O O O O Hf O Hf O Hf Hf O O Hf Hf O O O O Hf O O Hf O O O O Hf Hf Hf O Hf O O O O O Hf O O O O O Hf O Hf Hf O Hf O O O Hf O Hf O O O O O Hf O O O Ba Ba O Sc O O Sc O O Ba O Ba O Ba Ba O O", "tags": "10100011001001011011010010101011010110001111011001101101000110010101100012212221222112122222121212221112112111221111212111212122111122222121112111111111111111111", "positions_angstrom": [[8.11, 7.617, 14.999], [5.356, 6.507, 5.72], [5.501, 1.572, 9.05], [4.18, 5.397, 5.559], [1.628, 4.806, 5.488], [1.114, 8.47, 7.654], [4.602, 2.418, 10.125], [2.307, 5.855, 12.33], [8.049, 5.33, 5.932], [6.78, 2.412, 8.385], [7.96, 0.662, 12.324], [6.089, 2.103, 5.868], [2.906, 4.525, 7.783], [1.771, 9.271, 12.886], [0.042, 10.028, 5.855], [8.312, 3.407, 11.492], [2.633, 3.5, 11.425], [6.75, 5.894, 5.127], [2.922, 5.605, 9.021], [9.279, 6.666, 14.399], [1.043, 8.726, 6.062], [4.268, 9.173, 11.533], [2.514, 9.02, 5.503], [9.442, 9.755, 8.188], [0.492, 1.758, 9.372], [4.476, 9.098, 7.406], [8.06, 8.979, 13.97], [7.927, 3.803, 6.44], [9.952, 9.739, 12.235], [8.487, 1.21, 6.637], [9.446, 4.011, 10.585], [1.997, 1.49, 9.921], [0.017, 8.71, 8.812], [10.345, 4.898, 11.689], [3.513, 2.834, 5.846], [3.166, 2.044, 10.932], [9.51, 0.788, 11.844], [0.571, 7.324, 5.402], [4.574, 1.642, 6.219], [4.758, 7.742, 8.24], [7.159, 9.857, 12.976], [10.379, 1.641, 12.881], [5.91, 0.205, 9.856], [6.856, 8.943, 11.631], [0.358, 5.767, 5.84], [0.035, 3.28, 9.641], [0.886, 9.178, 10.117], [5.62, 6.753, 7.303], [9.351, 6.058, 8.366], [1.491, 5.817, 9.815], [8.792, 5.114, 9.56], [4.083, 9.208, 5.825], [3.976, 5.33, 10.263], [1.02, 5.965, 11.356], [9.804, 0.37, 7.059], [9.639, 7.418, 9.202], [4.896, 7.964, 5.101], [0.142, 5.61, 7.461], [4.504, 1.344, 7.824], [5.618, 8.063, 9.559], [4.595, 4.71, 12.894], [0.369, 1.413, 7.764], [4.37, 0.25, 5.402], [3.479, 4.842, 11.758], [9.456, 5.36, 5.105], [0.294, 7.34, 11.792], [3.315, 7.041, 8.407], [0.742, 8.898, 11.709], [5.551, 9.284, 10.638], [8.207, 6.273, 7.252], [3.06, 4.377, 6.16], [7.349, 2.369, 6.849], [4.077, 4.149, 14.956], [9.906, 5.186, 23.843], [6.409, 7.993, 23.898], [8.028, 0.219, 19.781], [1.159, 9.144, 23.467], [9.908, 10.436, 23.844], [8.156, 3.894, 23.472], [8.459, 0.695, 17.779], [1.158, 7.674, 22.077], [1.156, 5.15, 21.885], [2.906, 5.186, 23.838], [1.151, 1.542, 18.019], [9.93, 1.11, 20.247], [2.908, 1.31, 22.368], [4.277, 9.338, 19.05], [8.159, 9.143, 23.472], [6.404, 2.744, 23.899], [6.406, 1.307, 22.374], [1.157, 3.894, 23.466], [8.155, 2.423, 22.085], [3.464, 3.535, 16.891], [2.908, 6.56, 22.369], [7.787, 7.671, 18.448], [4.666, 10.4, 21.886], [6.925, 9.145, 19.512], [2.908, 7.996, 23.894], [4.663, 5.15, 21.887], [4.658, 3.894, 23.469], [2.709, 1.587, 20.243], [1.453, 9.578, 18.591], [1.08, 7.924, 19.743], [8.158, 7.673, 22.082], [0.146, 9.507, 15.763], [5.568, 2.916, 15.006], [8.156, 5.147, 21.888], [2.204, 2.05, 16.221], [10.262, 10.406, 17.55], [3.042, 0.25, 18.834], [4.66, 7.674, 22.08], [9.905, 1.308, 22.371], [0.215, 1.626, 15.634], [6.572, 6.671, 20.177], [4.083, 8.724, 14.934], [2.871, 7.251, 20.295], [8.157, 10.398, 21.889], [0.641, 0.243, 14.265], [6.407, 5.184, 23.846], [9.688, 3.617, 19.375], [2.346, 3.34, 14.581], [10.128, 6.6, 20.134], [1.156, 10.399, 21.884], [0.858, 2.544, 19.822], [9.91, 7.996, 23.895], [4.85, 7.512, 19.575], [4.661, 9.144, 23.469], [1.155, 2.423, 22.077], [10.273, 5.258, 18.489], [4.38, 5.741, 18.716], [6.619, 1.476, 20.172], [0.69, 4.796, 16.678], [6.409, 6.558, 22.372], [4.658, 2.425, 22.079], [9.907, 6.559, 22.37], [6.408, 10.434, 23.848], [2.909, 10.437, 23.837], [3.643, 0.917, 17.094], [2.905, 2.746, 23.893], [8.194, 8.208, 16.477], [2.787, 5.186, 17.824], [1.707, 4.257, 19.186], [9.908, 2.746, 23.896], [8.419, 5.778, 18.03], [7.864, 6.518, 12.083], [1.341, 7.27, 15.357], [2.474, 0.611, 14.713], [5.115, 7.372, 15.828], [9.851, 0.983, 10.284], [6.684, 6.882, 14.637], [3.784, 9.953, 13.363], [5.861, 7.649, 17.648], [5.874, 0.016, 13.65], [6.984, 4.093, 19.726], [9.535, 8.928, 18.788], [6.061, 0.596, 16.449], [1.376, 6.808, 18.082], [10.161, 3.927, 14.531], [6.09, 2.485, 12.551], [3.672, 5.951, 15.863], [3.604, 1.203, 12.188]]}, "structure_after_r2SCAN": {"cell_angstrom": [10.5, 10.5, 29.0], "elements": "Si Si Si O O O O O Si O O O O O O O O O Si O Si O O O Si O O O O O Si O Si O O Si Si O Si Si Si O O O Si O O O Si O O Si O Si Si O O O O O O O O Si O O O Si Si O Si Si Hf O O Hf Hf O Hf O O O O O O Hf O Hf O Hf Hf O O Hf Hf O O O O Hf O O Hf O O O O Hf Hf Hf O Hf O O O O O Hf O O O O O Hf O Hf Hf O Hf O O O Hf O Hf O O O O O Hf O O O Ba Ba O Sc O O Sc O O Ba O Ba O Ba Ba O O", "tags": "10100011001001011011010010101011010110001111011001101101000110010101100012212221222112122222121212221112112111221111212111212122111122222121112111111111111111111", "positions_angstrom": [[8.305, 7.532, 14.864], [5.356, 6.507, 5.72], [5.528, 1.548, 9.037], [4.18, 5.397, 5.559], [1.628, 4.806, 5.488], [1.114, 8.47, 7.654], [4.677, 2.451, 10.076], [2.382, 5.819, 12.29], [8.049, 5.33, 5.932], [6.78, 2.412, 8.385], [8.139, 0.638, 12.282], [6.089, 2.103, 5.868], [2.906, 4.525, 7.783], [2.029, 9.241, 12.817], [0.042, 10.028, 5.855], [8.36, 3.341, 11.415], [2.775, 3.466, 11.437], [6.75, 5.894, 5.127], [2.897, 5.612, 9.006], [9.257, 6.417, 14.173], [1.043, 8.726, 6.062], [4.507, 8.987, 11.594], [2.514, 9.02, 5.503], [9.442, 9.755, 8.188], [0.556, 1.812, 9.343], [4.476, 9.098, 7.406], [8.261, 8.888, 13.846], [7.927, 3.803, 6.44], [10.277, 9.923, 12.278], [8.487, 1.21, 6.637], [9.498, 4.041, 10.578], [2.079, 1.555, 9.819], [0.017, 8.71, 8.812], [10.363, 4.924, 11.68], [3.513, 2.834, 5.846], [3.252, 2.029, 10.864], [9.668, 0.905, 11.841], [0.571, 7.324, 5.402], [4.574, 1.642, 6.219], [4.758, 7.742, 8.24], [7.376, 9.791, 12.868], [10.462, 1.846, 12.854], [5.941, 0.182, 9.834], [7.086, 8.914, 11.497], [0.358, 5.767, 5.84], [0.099, 3.328, 9.616], [0.934, 9.179, 10.086], [5.62, 6.753, 7.303], [9.351, 6.058, 8.366], [1.49, 5.839, 9.815], [8.801, 5.089, 9.525], [4.083, 9.208, 5.825], [3.993, 5.312, 10.168], [1.049, 5.974, 11.378], [9.804, 0.37, 7.059], [9.657, 7.413, 9.191], [4.896, 7.964, 5.101], [0.142, 5.61, 7.461], [4.504, 1.344, 7.824], [5.694, 8.044, 9.498], [4.875, 4.916, 12.595], [0.369, 1.413, 7.764], [4.37, 0.25, 5.402], [3.567, 4.85, 11.685], [9.456, 5.36, 5.105], [0.438, 7.393, 11.843], [3.315, 7.041, 8.407], [0.925, 8.928, 11.692], [5.707, 9.228, 10.615], [8.207, 6.273, 7.252], [3.06, 4.377, 6.16], [7.349, 2.369, 6.849], [4.745, 4.467, 14.745], [10.445, 5.382, 23.447], [6.949, 8.189, 23.503], [8.628, 0.406, 19.428], [1.699, 9.34, 23.072], [10.447, 10.632, 23.448], [8.696, 4.089, 23.076], [8.995, 0.904, 17.409], [1.697, 7.87, 21.681], [1.696, 5.345, 21.489], [3.446, 5.382, 23.443], [1.78, 1.792, 17.723], [10.517, 1.311, 19.844], [3.447, 1.506, 21.973], [4.927, 9.723, 18.578], [8.699, 9.339, 23.076], [6.944, 2.939, 23.504], [6.946, 1.503, 21.978], [1.696, 4.09, 23.071], [8.695, 2.618, 21.69], [4.075, 3.814, 16.596], [3.448, 6.756, 21.973], [8.44, 7.779, 18.272], [5.205, 10.595, 21.49], [7.496, 9.321, 19.23], [3.448, 8.192, 23.498], [5.202, 5.346, 21.491], [5.197, 4.09, 23.073], [3.307, 1.836, 19.873], [2.025, 9.787, 18.202], [1.563, 8.179, 19.346], [8.698, 7.869, 21.687], [0.514, 9.706, 15.501], [6.61, 3.805, 14.528], [8.696, 5.342, 21.493], [2.791, 2.286, 15.835], [10.842, 10.726, 17.226], [3.556, 0.545, 18.426], [5.2, 7.87, 21.685], [10.445, 1.504, 21.976], [0.736, 1.808, 15.473], [7.038, 6.819, 19.756], [4.37, 8.918, 15.072], [3.414, 7.583, 19.873], [8.696, 10.593, 21.493], [1.026, 0.427, 14.05], [6.946, 5.38, 23.45], [10.222, 3.8, 19.127], [3.27, 3.332, 14.184], [10.503, 6.883, 19.721], [1.695, 10.595, 21.489], [1.447, 2.784, 19.507], [10.45, 8.191, 23.499], [5.405, 7.912, 19.223], [5.201, 9.34, 23.074], [1.695, 2.619, 21.682], [10.74, 5.43, 18.216], [4.684, 6.53, 17.851], [7.176, 1.627, 19.771], [1.124, 4.892, 16.36], [6.948, 6.753, 21.977], [5.198, 2.62, 21.684], [10.446, 6.754, 21.975], [6.948, 10.63, 23.452], [3.448, 10.632, 23.442], [4.256, 1.231, 16.737], [3.445, 2.942, 23.497], [8.867, 8.105, 16.253], [3.112, 5.443, 17.333], [2.231, 4.514, 18.837], [10.447, 2.941, 23.5], [8.889, 5.812, 17.682], [7.351, 6.168, 12.208], [1.344, 7.278, 14.953], [2.878, 0.702, 14.516], [5.235, 7.469, 15.978], [9.962, 1.01, 10.266], [6.762, 6.967, 14.715], [4.054, 9.893, 13.381], [6.58, 8.05, 17.366], [6.09, -0.036, 13.529], [7.533, 4.185, 19.419], [10.079, 9.208, 18.516], [6.567, 0.048, 16.583], [1.717, 7.025, 17.709], [9.629, 3.856, 14.857], [6.167, 2.369, 12.424], [3.766, 6.147, 15.368], [3.68, 1.038, 11.992]]}, "run_times": ["melt and quench of 2 cells with the learned potential PET-MAD, 64 runs (161 atoms): 2,143 to 4,355 s each on 4 vCPUs (AMD EPYC, Intel Xeon).", "r²SCAN relaxation, 127 runs (161 atoms): 105 to 1,159 s each on 16 vCPUs (AMD EPYC, Intel Xeon).", "HSE06 single point, 4 runs (161 atoms): 403 to 1,160 s each on 16 vCPUs (AMD EPYC, Intel Xeon)."]}